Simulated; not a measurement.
{"formula": "Sr2BN2Br", "space_group": "R-3m", "property": "large polarons", "method": {"name": "r²SCAN, by Fröhlich's model and Feynman's solution of it, from the band masses, the Born charges and the vibrations at Γ", "program": "dft", "known_error": "In our tests on six simple semiconductors and halides, the electrons' coupling lay within 20% of the value that follows from measurements in five (listed by Devreese, arXiv:cond-mat/0004497) and was half of it in CuCl (whose measured phonon we took from memory), and holes, edges of d or f bands and compounds of Pb, Bi or Po weren't tested."}, "notes": ["Spin–orbit coupling is left out. Where an edge is made of the levels of Br, other than s levels, it can change that carrier's mass severalfold, and the other values change with the mass.", "Masses are in electron masses, at the polar phonons' energy from each band edge, and α is the Fröhlich coupling. The model leaves out short-range forces, which can trap a carrier whatever its α.", "Here k is in the reciprocal vectors of the cell that is given.", "The remaining notes are on the crystal's structure and ground state.", "The gap in r²SCAN is typically 20 to 30% too narrow, by our tests."], "values": {"electron_frohlich_coupling": 2.09, "electron_polaron_binding_meV": 76, "electron_polaron_mass_m_e": 0.6, "hole_frohlich_coupling": 7.92, "hole_polaron_binding_meV": null, "hole_polaron_mass_m_e": null, "mean_longitudinal_polar_phonon_meV": 35}, "structure": {"cell": {"a": 4.121, "c": 26.585}, "sites": [["Sr", "6c", 0, 0, 0.252], ["B", "3a", 0, 0, 0], ["N", "6c", 0, 0, 0.0505], ["Br", "3b", 0, 0, 0.5]], "relaxed_in": "r²SCAN", "starting_structure": "a calculated one from the Materials Project"}, "ground_state": {"method": "r²SCAN", "program": "dft", "energy_above_hull_meV_per_atom": 0, "magnetic_order": "none"}, "notes_on_the_results": {"notes": ["ε∞ is 3.37 and ε₀ is 7.35, and 1/ε∞ − 1/ε₀, as a mean over directions, is 0.161. The longitudinal polar modes that screen most lie between 11 and 45 meV. One mean stands for them only roughly.", "Electrons, at Γ: the conductivity mass is 0.40, and α uses ⟨√m⟩² = 0.40. Summed over the polar modes, α is 2.09, and with a mean phonon of 35 meV the length √(ħ/2mω) is 16.5 Å. The polaron is bound by 76.2 meV, and its mass is 0.60.", "Holes, at the zone-boundary point k = (0.5, 0, 0.5): the conductivity mass is 5.4, and α uses ⟨√m⟩² = 5.9. Summed over the polar modes, α is 7.92, and with a mean phonon of 36 meV the length √(ħ/2mω) is 4.2 Å. The polaron is bound by 343 meV, and its mass is 370. With the band's anisotropy, the coupling adds to the polaron's mass, to first order, as α = 10.71 would in a round band. By direction and band, the masses run from about 2.5 to 45 or more, so one mass stands for them only roughly. The polaron's binding and mass count as no value, since so strongly coupled a carrier may well trap itself and hop, which a large polaron's model doesn't describe.", "Each band within 0.12 eV of an edge is calculated out to 0.4 Å⁻¹ from it, and interpolated smoothly between the calculated directions. The conductivity mass is from the carriers' mean squared speed in those bands, by Boltzmann's weights. Their kT is set to two fifths of the phonons' energy, so that a parabolic band's current would be carried at that energy.", "For the coupling and the range of masses, a band is taken as a parabola in each direction, which understates α and the polaron's mass where it flattens further out. Where it doesn't reach the phonons' energy, the parabola is fitted where it comes nearest to that, and is rough. In the coupling, a split-off band counts by its Boltzmann factor at 300 K, or is left out if it's over 0.04 eV away and flat in some direction. A polaron's mass is the conductivity mass times the factor that Feynman's whole solution gives for the ellipsoid that best fits its band."]}, "run_times": {"this_property": ["r²SCAN DFPT Γ-point phonons, permittivity and Born charges with their ground state (6 atoms, 100 k-points, further k-points of its own for the field's response): 24 s on 4 vCPUs (AMD EPYC).", "r²SCAN single point with band energies, 2 runs (6 atoms, 100 k-points): 9 s (bands at 56 k-points) and 10 s (bands at 98 k-points) on 4 vCPUs (AMD EPYC).", "Together these used 2.9 vCPU-minutes."]}}